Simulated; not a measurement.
{"formula": "MnGa2SeS3", "space_group": "P1", "property": "band gap", "method": {"name": "HSE06, without phonons or spin–orbit coupling", "program": "dft", "known_error": "In our tests on eight chalcogenides of divalent manganese, HSE06 missed the measured gap by 0.3 eV on average, and was about 1 eV too narrow in the one oxide."}, "notes": ["Whether the gap is direct is judged in the zone of the magnetic cell, which is twice as large as the crystal's primitive cell and folds its bands.", "Excitations within a partly filled d shell can absorb light far below this gap.", "The remaining notes are on the crystal's structure and ground state.", "r²SCAN can choose the wrong magnetic order, or give one to a crystal that really has none."], "values": {"band_gap_eV": 3.25, "gap_type": "direct", "least_direct_gap_eV": 3.25}, "structure": {"cell": {"a": 5.486, "b": 5.558, "c": 6.459, "alpha": 114.55, "beta": 114.6, "gamma": 90.58}, "sites": [["Mn", "1a", 0, 0, 0], ["Ga", "1a", 0.2323, 0.7448, 0.4866], ["Ga", "1a", 0.4854, 0.5056, 0.9913], ["Se", "1a", 0.6044, 0.1344, 0.7164], ["S", "1a", 0.1189, 0.6152, 0.7336], ["S", "1a", 0.3742, 0.3959, 0.2507], ["S", "1a", 0.8583, 0.8654, 0.2509]], "relaxed_in": "r²SCAN", "starting_structure": "a calculated one from the Open Quantum Materials Database"}, "ground_state": {"method": "r²SCAN", "program": "dft", "energy_above_hull_meV_per_atom": 3, "band_gap_eV": 2.41, "magnetic_order": "antiferromagnetic"}, "run_times": {"this_property": ["HSE06 single point with band energies (14 atoms, 24 k-points, bands at 5 k-points, spin-polarised): 84 s on 16 vCPUs (AMD EPYC)."]}}